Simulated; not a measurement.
{"formula": "Mg2TaWO6", "space_group": "R3", "property": "electric field gradients and quadrupole couplings", "method": {"name": "r²SCAN+U (U = 3 eV on W)", "program": "dft", "known_error": "In our tests on 74 crystals, none a known magnet or with a U, 83 quadrupole couplings lay typically 10% from the measured ones, but small ones can be far off, and in four salts with nearly degenerate d orbitals Fe's Mössbauer splittings were mostly 1.6 to 3 times too large."}, "notes": ["The gradients are for atoms at rest. Vzz is the tensor's principal value of largest size. A coupling is the size of eQVzz/h, for the isotope's tabulated quadrupole moment Q (Stone, IAEA, INDC(NDS)-0833, 2021). A site's number counts its element's sites in the structure's order.", "Spin–orbit coupling is left out, which can move the gradients at and beside Ta and W. In our tests it moved some heavy elements' by next to nothing, and Bi's in Bi₂Se₃ by over half.", "We haven't compared a gradient at W with measurement, so the known error doesn't cover it.", "The gradients are those of the magnetic state, whose order, uneven filling of the orbitals or slight distortion can give a site a gradient or an asymmetry that the structure's symmetry forbids. Where it makes a site's atoms differ, the largest is given. An NQR line leaves out the hyperfine field of that order, which would split it.", "The remaining notes are on the crystal's structure and ground state.", "The gap in r²SCAN+U may be too narrow, but a U on Mo or W can also open a gap in a crystal that is really a metal.", "The magnetic orders were compared without spin–orbit coupling, which is strong on W, and can change which is lowest.", "r²SCAN+U can choose the wrong magnetic order, or give one to a crystal that really has none."], "caution": "Some of these results are doubtful; see the notes after them.", "values": {"sites": {"Mg1": {"Vzz_1e21_V_per_m2": 0.48, "asymmetry": 0.0, "Vzz_axis": "along c", "isotope": "25Mg", "quadrupole_coupling_size_MHz": 2.33, "highest_NQR_line_MHz": 0.698}, "Mg2": {"Vzz_1e21_V_per_m2": 1.49, "asymmetry": 0.0, "Vzz_axis": "along c", "isotope": "25Mg", "quadrupole_coupling_size_MHz": 7.18, "highest_NQR_line_MHz": 2.16}, "Ta": {"Vzz_1e21_V_per_m2": 2.15, "asymmetry": 0.0, "isotope": "181Ta", "quadrupole_coupling_size_MHz": 165, "highest_NQR_line_MHz": 35.3}, "W": {"Vzz_1e21_V_per_m2": 1.93, "asymmetry": 0.0}, "O1": {"Vzz_1e21_V_per_m2": 2.85, "asymmetry": 0.96, "isotope": "17O", "quadrupole_coupling_size_MHz": 1.77, "highest_NQR_line_MHz": 0.471}, "O2": {"Vzz_1e21_V_per_m2": 4.07, "asymmetry": 0.44, "isotope": "17O", "quadrupole_coupling_size_MHz": 2.52, "highest_NQR_line_MHz": 0.73}}}, "structure": {"cell": {"a": 5.23, "c": 14.097}, "sites": [["Mg", "3a", 0, 0, 0], ["Mg", "3a", 0, 0, 0.4964], ["Ta", "3a", 0, 0, 0.2049], ["W", "3a", 0, 0, 0.7041], ["O", "9b", 0.0282, 0.6885, 0.2732], ["O", "9b", 0.0404, 0.3709, 0.7778]], "relaxed_in": "r²SCAN+U (U = 3 eV on W)", "starting_structure": "a calculated one from the Alexandria database"}, "ground_state": {"method": "r²SCAN+U", "program": "dft", "energy_above_hull_meV_per_atom": 113, "magnetic_order": "antiferromagnetic"}, "notes_on_the_results": {"notes": ["Where the asymmetry is near 1, Vzz's sign and axis say little.", "The remaining notes are on the crystal's structure and ground state.", "Learned potentials relaxed some other structures of this formula and put them higher, and DFT didn't calculate them, so one may still be lower.", "The lowest calculated mixture of competing phases rests on the fitted energy of W, with which that metal's compounds are usually off by 0.1 eV for each of its atoms, and seldom by over 0.3. Alloys and other metal-rich compounds of W are left out in r²SCAN+U, and one of them might lower the mixture."]}, "run_times": {"this_property": ["r²SCAN+U single point with electric field gradients (20 atoms, 196 k-points, spin-polarised): 31 s on 16 vCPUs (AMD EPYC)."]}}